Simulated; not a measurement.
{"formula": "WMo3Se8", "space_group": "P-6m2", "property": "vacancy", "of": {"defect": "Mo vacancy", "site": ["Mo", "1b", 0, 0, 0.5], "charge": 0}, "method": {"name": "r²SCAN+rVV10 supercell, relaxed in a fixed cell", "program": "dft", "known_error": "In 25 pure metals the vacancy's energy was 0.3 eV from the measured one on average and up to 1.1 eV off, and five vacancies other than O's in compounds with a gap were 0.2 to 1.1 eV too low; no alloy or metallic compound was checked, and of magnetic compounds only two oxides, whose O vacancies were 0.3 and 0.9 eV too high."}, "notes": ["Those differ slightly, which adds to the error of any difference between the runs, and can by itself fail a check.", "It is in a supercell of 108 atoms that repeats every 9.9 Å.", "In the compound the chemical potential of Mo is at most its element's, and wherever it is lower, the vacancy costs less by as much.", "Only the neutral defect was calculated, though in a crystal with a gap a charged one may cost less.", "An element's sites are numbered in the order in which the structure lists them.", "The values leave out spin–orbit coupling."], "caution": "The crystal's structure or ground state is in some doubt; see the notes after the results.", "structure": {"cell": {"a": 3.304, "c": 26.215}, "sites": [["W", "1a", 0, 0, 0], ["Mo", "1b", 0, 0, 0.5], ["Mo", "2h", "1/3", "2/3", 0.2502], ["Se", "2g", 0, 0, 0.187], ["Se", "2g", 0, 0, 0.3135], ["Se", "2h", "1/3", "2/3", 0.0635], ["Se", "2h", "1/3", "2/3", 0.4368]], "relaxed_in": "r²SCAN+rVV10", "starting_structure": "an ordered model of a disordered alloy, made by putting other elements into a structure from the Materials Project or the Crystallography Open Database and relaxing it with the learned potential PET-OMat"}, "values": {"formation_energy_with_its_atom_put_in_its_element_eV": 6.02, "the_same_with_no_atom_moved_eV": 6.13, "element_as": "bcc Mo (space group Im-3m)", "change_of_net_moment_muB": null}, "ground_state": {"method": "r²SCAN+rVV10", "program": "dft", "energy_above_hull_meV_per_atom": 0, "magnetic_order": "none"}, "notes_on_the_results": {"notes": ["Of the sites that DFT relaxed, the cheapest is Mo1.", "Relaxing moves the nearest atoms: 6 Se by 0.04 Å inwards.", "It has a moment of 2.97 μB. This cell's electrons don't divide between the spins in whole numbers, as a lone defect's would, so its moment is unsure. The crystal's gap in r²SCAN+rVV10 is 0.98 eV, and the vacancy leaves 6.0 empty states in it, about 0.3 eV above the valence band (from −0.5 to 0.6 eV in this cell).", "A learned potential (PET-OMat) gave DFT its first guesses, and found no other low minimum by pushing the atoms around this vacancy. 11 further starting structures for DFT had a new bond or two between the vacancy's anions. Those gave no clearly lower form. Also relaxed: Mo2 from its first guess, at the same energy (its largest move is Se's 0.06 Å); Mo1 from a starting structure with bonded anions, 0.01 eV higher (its largest move is Se's 0.08 Å); Mo2 from a starting structure with bonded anions, 0.01 eV higher (its largest move is Se's 0.08 Å); Mo1 from a starting structure with bonded anions, 0.11 eV higher; Mo2 from a starting structure with bonded anions, 0.11 eV higher; Mo1 from a starting structure with bonded anions, 0.27 eV higher.", "The remaining notes are on the crystal's structure and ground state.", "At its size, the gap in r²SCAN+rVV10 is typically 20 to 40% too narrow, by our tests, and can be under half the real one."]}, "run_times": {"this_property": ["The learned potential PET-OMat, relaxations of a supercell with a vacancy (107 atoms, 2 defect positions): 72 s on 16 vCPUs (AMD EPYC).", "r²SCAN+rVV10 relaxation in a fixed cell, 23 runs (9 k-points): from 1.9 min (107 atoms, 5 steps) to 10 min (107 atoms, spin-polarised, 6 steps) on 16 vCPUs (AMD EPYC), summing to 2.5 h.", "r²SCAN+rVV10 single point, 48 runs (107 atoms): from 2.3 min to 25 min (both of those: 9 k-points, spin-polarised) on 16 vCPUs (AMD EPYC), summing to 5.6 h.", "r²SCAN+rVV10 single point, 2 runs (12 atoms): 13 s (81 k-points) and 31 s (288 k-points) on 4 vCPUs (AMD EPYC).", "r²SCAN+rVV10 single point, 4 runs (107 atoms, 9 k-points, spin-polarised): 31 to 35 min each on 16 vCPUs (AMD EPYC), summing to 2.2 h.", "Together these used 164 vCPU-hours.", "Its runs, timed or not, include those on the perfect crystal, but not any shared ones behind its element's energy."]}}